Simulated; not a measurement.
{"material": "amorphous In₇₇Sn₁₈Zr₅ oxide", "nominal_atomic_percent": {"In": 29.45, "O": 61.76, "Sn": 6.88, "Zr": 1.91}, "how_its_cells_were_made": "The learned potential PET-MAD-S 1.6 cooled 6 melts of about 102 atoms (starting temperature 3200 to 3700 K) at 70 to 240 K/ps, with its pressure corrected to DFT's, to 45% of their starting temperature, and then to 300 K in a few ps. VASP, in r²SCAN+rVV10 without spin, then relaxed each glass's atoms and volume at 0 K. Springs kept the hot anions from pairing. So fast a quench leaves more disorder than a real glass has, and the composition may really crystallise or unmix.", "cell": "Number 6 of 6. One cell's values scatter about the glass's.", "atoms_in_the_cell": {"In": 30, "O": 63, "Sn": 7, "Zr": 2}, "structure": {"method": "A learned potential's quench, last relaxed in r²SCAN+rVV10 by our DFT code.", "cubic_cell_side_angstrom": 10.985, "positions_angstrom": {"In": [[4.17, 7.16, 2.54], [10.38, 7.97, 7.56], [0.5, 4.82, 5.74], [0.25, 2.68, 8.81], [7.37, 9.68, 7.16], [3.13, 4.05, 8.04], [9.55, 6.21, 2.49], [3.69, 10.06, 1.41], [7.48, 1.53, 9.1], [1.45, 0.55, 6.5], [2.66, 8.99, 8.59], [5.88, 6.49, 8.22], [4.0, 2.28, 3.63], [6.71, 8.96, 2.25], [0.67, 8.6, 1.67], [5.64, 9.37, 9.96], [3.83, 1.04, 8.8], [1.17, 0.36, 3.46], [9.91, 2.9, 3.21], [8.28, 3.75, 0.28], [6.05, 3.57, 6.59], [9.57, 0.25, 1.3], [7.14, 0.48, 4.41], [9.53, 9.27, 4.53], [4.85, 3.9, 0.18], [3.79, 5.94, 5.36], [8.74, 4.77, 8.08], [6.65, 4.54, 3.16], [4.19, 9.96, 5.24], [1.65, 5.03, 2.3]], "O": [[2.48, 4.4, 5.98], [6.14, 7.96, 6.69], [2.0, 9.34, 3.17], [3.55, 5.52, 1.26], [5.42, 3.02, 2.04], [7.13, 5.23, 9.42], [4.84, 2.69, 8.05], [10.07, 6.27, 8.68], [5.45, 6.31, 4.05], [8.35, 2.0, 1.51], [4.32, 7.85, 9.04], [2.88, 0.71, 4.74], [2.54, 0.66, 1.79], [8.88, 7.97, 6.12], [0.46, 6.55, 1.24], [10.69, 7.67, 3.54], [9.28, 5.66, 0.1], [3.36, 2.45, 10.55], [10.42, 10.25, 2.92], [2.46, 3.14, 2.54], [5.73, 10.45, 0.78], [4.69, 5.26, 7.06], [9.1, 9.46, 8.35], [2.49, 6.44, 3.7], [4.74, 9.11, 3.1], [8.1, 5.85, 4.04], [9.19, 3.17, 9.45], [8.69, 10.88, 5.76], [7.74, 10.79, 2.44], [0.79, 4.04, 0.51], [10.67, 9.7, 0.23], [8.33, 2.31, 4.49], [0.63, 1.2, 10.25], [0.12, 1.67, 4.99], [0.58, 9.76, 5.55], [5.38, 3.55, 4.65], [7.05, 7.92, 9.44], [2.12, 2.05, 7.85], [6.44, 2.44, 10.66], [8.77, 0.41, 10.3], [10.49, 0.98, 7.72], [5.43, 0.81, 3.23], [4.24, 5.19, 9.64], [3.28, 8.09, 5.68], [0.63, 6.85, 6.2], [1.74, 7.07, 9.71], [5.44, 7.6, 0.65], [6.25, 10.86, 8.65], [3.62, 10.31, 10.05], [0.1, 1.68, 2.02], [8.19, 7.69, 1.49], [0.03, 4.67, 3.7], [0.73, 9.47, 8.35], [8.71, 4.29, 2.29], [7.46, 8.77, 4.18], [2.83, 8.2, 0.99], [6.57, 5.09, 1.01], [1.19, 4.51, 8.83], [7.31, 5.36, 6.66], [10.14, 3.67, 6.81], [7.7, 2.35, 7.21], [5.95, 10.74, 5.89], [3.22, 10.52, 7.24]], "Sn": [[7.23, 7.04, 5.29], [0.27, 5.72, 10.27], [10.39, 10.6, 9.4], [1.72, 2.2, 0.76], [7.41, 6.65, 10.95], [9.41, 1.79, 6.16], [3.52, 6.8, 10.63]], "Zr": [[6.46, 1.28, 1.47], [1.44, 8.08, 4.76]]}}, "density": {"method": "The volume that VASP's r²SCAN+rVV10 gave after the learned potential's quench.", "known_error": "It was 4% from the measured density (root mean square) in 45 oxide glasses and dense films.", "g_per_cm3": 6.85}, "thermal_conductivity": {"method": "Calculated by the harmonic theory of Allen and Feldman, in r²SCAN+rVV10 without spin, by our plane-wave PAW DFT code. That relaxed the cell's atoms again at its volume, to 0.003 eV/Å, and found its force constants by perturbation theory, at 500 eV and Γ. They were interpolated to 4×4×4 wavevectors, with the long-ranged forces of the Born charges. A mode's diffusivity sums its couplings to the others by the heat flux, and we gave that sum's delta function a Gaussian's standard deviation of 1 meV, which is four spacings of the lower half of the modes. The modes have Bose–Einstein statistics, and the structure is frozen at every temperature. Anharmonicity, the long free paths of sound waves, any electrons' heat and a film's interfaces are left out.", "known_error": "It usually reads low, and it failed its check on films. For about 55 bulk oxide glasses at room temperature, it gave a median 0.8 of the measured value, and 0.65 to 1.1 for eight in ten. About a quarter of those were measured as diffusivities, which we multiplied by our own heat capacities. For 19 oxide and nitride films the median was 0.8 too, but that range was 0.5 to 1.6, and it predicted the changes between one laboratory's films no better than assuming none. In–Zn and In–Ga–Zn oxides read 0.45 to 0.75, and no oxide of Hf or Zr could be checked. Other temperatures are nearly unchecked, and the cold values can be much lower still, as Si₃N₄'s was at 100 K.", "cautions": ["Some of these results are doubtful; see the notes after them."], "at_300_k_w_per_m_k": 0.857, "along_x_y_and_z_at_300_k_w_per_m_k": [0.817, 0.87, 0.885], "by_temperature_w_per_m_k": {"100 K": 0.465, "150 K": 0.622, "200 K": 0.731, "250 K": 0.806, "300 K": 0.857, "400 K": 0.919, "500 K": 0.951, "600 K": 0.971}, "notes_on_the_results": {"cautions": ["In this cell, the Bragg reflections are near or over our limit for a glass, so there may be some crystalline order."]}}, "dielectric_response": {"method": "Perturbation theory in r²SCAN+rVV10 by our DFT code, on a shifted 2×2×2 mesh, with the ions' part from the harmonic modes at Γ. One soft mode can dominate that part in a cell.", "known_error": "These weren't themselves checked against measurements. In 356 oxide cells both constants were a median 2% above those of a method in VASP, whose static constant erred by about 25% against measured oxides. That one was 1.6 to 1.8 times too high for five of nine films with much La or Zr, and only 0.4 to 0.6 of the four highest measured constants, those of Nb₂O₅, SrTa₂O₆, LaLuO₃ and a bismuth borate.", "electronic_dielectric_constant": 4.47, "static_dielectric_constant": 18.9, "mean_born_charges_e": {"In": 3.33, "O": -2.19, "Sn": 4.08, "Zr": 4.81}}, "notes_on_the_results": {"remarks": ["1 of the 6 melts showed Bragg peaks at first, and ended amorphous only when cooled again, faster."]}, "run_times": ["r²SCAN+rVV10 relaxation, perturbation theory with a field and Allen–Feldman sums in our DFT code (102 atoms): 754 s on 16 vCPUs (AMD EPYC)."]}